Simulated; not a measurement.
{"formula": "PdPtZnAl", "space_group": "F-43m", "property": "orbital make-up of the electronic states", "method": {"name": "r²SCAN, with Löwdin's projections of the states", "program": "our DFT code", "known_error": "In our tests on 61 crystals, our DFT code and VASP agreed within 0.05 eV on a centre and 1 point on a share nine times in ten, but another choice of orbitals often changes a share by 10 to 60% of itself, and typically moves a centre by 0.1 eV, or by 0.3 for an early metal's d and 0.7 for a metal's p."}, "notes": ["Our DFT code projects the states on free atoms' orbitals, made orthogonal by Löwdin's method, and our own script averages over energy, so counts and shares are approximate.", "A shell's centre is the mean energy of the middle 80% of its filled states, over all its element's atoms, and its marks are the means around their 10% and 90% points. Its count includes its share of the bonds, so a formally empty shell has one too.", "In our tests against measurement (in arXiv:1505.05245 and arXiv:2007.11150), r²SCAN put the d states of Zn and Cd 1.6 to 3.2 eV too high.", "Energies are from the Fermi level, and states are counted down to −12 eV, or −17 for Zn 3d and Al 3p. A shell may have gaps between its marks, so its centre is a mean and needn't be a level. Weight in a distant band can pull a mark far out, and the centre too.", "Densities of states are of both spins, and are converged to about 5%, except beside narrow peaks and in dips. Those at the Fermi level are averaged over about 0.1 eV, so beside a steep edge they take in its tail.", "The rest of the states lies in shells that aren't named, such as most elements' outer s, or in no orbital, as between the atoms. Most metals' empty p shells aren't projected on, so their neighbours' counts and shares take in part of that weight.", "These states are calculated without spin–orbit coupling, which would split Pt 5d."], "structure": {"cell": {"a": 6.093}, "sites": [["Pd", "4a", 0, 0, 0], ["Pt", "4b", 0.5, 0.5, 0.5], ["Zn", "4c", 0.25, 0.25, 0.25], ["Al", "4d", 0.75, 0.75, 0.75]], "relaxed_in": "r²SCAN", "starting_structure": "a calculated one from the Alexandria database"}, "values": {"filled_shells": {"Pd 4d": {"electrons_per_atom": 9.5, "centre_eV": -3.7, "lower_mark_eV": -6.0, "upper_mark_eV": -2.0}, "Pt 5d": {"electrons_per_atom": 9.2, "centre_eV": -3.96, "lower_mark_eV": -6.3, "upper_mark_eV": -2.1}, "Zn 3d": {"electrons_per_atom": 10.0, "centre_eV": -7.77, "lower_mark_eV": -8.1, "upper_mark_eV": -6.6}, "Al 3p": {"electrons_per_atom": 2.5, "centre_eV": -4.44, "lower_mark_eV": -8.1, "upper_mark_eV": -0.7}}, "states_at_the_fermi_level_per_eV_per_atom": 0.35, "mean_states_per_eV_per_atom_in_ranges_from_the_fermi_level": {"−1.5 to 0 eV": 0.3, "−0.3 to 0 eV": 0.39, "0 to 0.3 eV": 0.33, "0 to 1.5 eV": 0.27}, "shares_at_the_fermi_level_percent": {"Al 3p": 30, "Pt 5d": 21, "Pd 4d": 20, "Zn 3d": 1, "the rest": 29}, "states_at_the_fermi_level_per_eV_per_atom_of_its_element": {"Pd 4d": 0.28, "Pt 5d": 0.3, "Zn 3d": 0.009, "Al 3p": 0.42}}, "ground_state": {"method": "r²SCAN", "program": "our DFT code", "energy_above_hull_meV_per_atom": 43, "magnetic_order": "none"}, "notes_on_the_results": {"notes": ["Within 1.5 eV of the Fermi level the density of states, per eV and atom and averaged over about 0.1 eV, is highest (0.44) at −0.35 eV. It stays above half of that from −0.93 to +1.48 eV. Within 1.5 eV of the Fermi level it is lowest (0.13) at −1.20 eV."]}, "run_times": {"this_property": ["Our DFT code, r²SCAN single point with density of states (4 atoms, 10×10×10 k-mesh, 19×19×19 k-mesh for the density of states): 19 s on 4 vCPUs (AMD EPYC)."]}}